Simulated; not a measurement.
{"formula": "CaPa2MoO8", "space_group": "Cmmm", "property": "refractive index and optical absorption", "method": {"name": "r²SCAN by independent particles, moved to HSE06's gap, without excitons, local fields, phonons or spin–orbit coupling", "program": "dft", "known_error": "We have no test on magnets, and in our tests on 54 other crystals with direct gaps over 1.2 eV, it missed the refractive index measured below the gap by 3% on average."}, "notes": ["Spin–orbit coupling, which is left out, may change the gap and this spectrum.", "The onsets share the error of HSE06's gap. In our one test on a magnet of a 4d or 5d metal HSE06's gap was about 2 eV wider than the measured one, and in 44 magnetic insulators of 3d metals it missed by 0.7 eV on average.", "Coordinates of k are in the reciprocal axes of the conventional cell.", "The remaining notes are on the crystal's structure and ground state.", "Few compounds of Pa have been made, so a missing competing phase is likelier than usual.", "r²SCAN can choose the wrong magnetic order, or give one to a crystal that really has none."], "caution": "Some of these results are doubtful; see the notes after them.", "structure": {"cell": {"a": 6.952, "b": 7.021, "c": 7.019}, "sites": [["Ca", "2a", 0, 0, 0], ["Pa", "4l", 0, 0.5, 0.2534], ["Mo", "2d", 0, 0, 0.5], ["O", "4i", 0, 0.3198, 0], ["O", "4j", 0, 0.3023, 0.5], ["O", "8o", 0.1923, 0, 0.285]], "relaxed_in": "r²SCAN", "starting_structure": "a calculated one from the Alexandria database"}, "values": {"refractive_index_at_long_wavelengths": 2.16, "electronic_permittivity": 4.68, "refractive_index_at_589_nm": 2.27, "refractive_index_at_589_nm_by_polarisation": {"along a": 2.39, "along b": 2.09, "along c": 2.31}, "birefringence_at_long_wavelengths": 0.235, "birefringence_at_589_nm": 0.299, "abbe_number": null, "onset_of_direct_absorption_at_1_per_μm_eV": 2.86, "onset_above_band_gap_eV": 1.18, "onset_of_direct_absorption_at_10_per_μm_eV": 3.12, "direct_absorption_at_589_nm_per_μm": 0.41, "efficiency_of_an_ideal_solar_cell_0.5_μm_thick_by_direct_absorption_percent": 7.2}, "ground_state": {"method": "r²SCAN", "program": "dft", "energy_above_hull_meV_per_atom": 175, "magnetic_order": "ferromagnetic", "kind_of_order_is_decided_in_this_method": false}, "notes_on_the_results": {"notes": ["Every transition is moved up by 1.31 eV, which makes the least direct gap 1.68 eV, as in HSE06. That is also its band gap.", "The transition across r²SCAN's least direct gap, at the zone-boundary point k = (0, 1, 0), is forbidden or nearly so: its Kane energy 2|p|²/m is under 0.01 eV. No transition at that point up to 3.0 eV higher has a mean Kane energy of 1 eV.", "Direct absorption that is under 1 per μm, but can still matter in a thick piece, begins at the least direct gap of 1.68 eV.", "Some polarisation reaches 1 per μm at 2.14 eV, but from 2.30 to 2.85 eV none does, and only at 2.89 eV do they all. By axis, it is first reached at 2.87 eV along a, 2.14 eV along b and 2.85 eV along c. In between, the strongest absorption falls back to 0.00 per μm, at 2.44 eV.", "Up to 9 eV, the mean ε₂, smoothed by 0.1 eV, has peaks of 2.1 at 3.3 eV, 1.7 at 4.4 eV and 5.5 at 7.0 eV.", "Light of 589 nm lies above the direct gap, so the index there is the real part of a complex one, which we haven't tested and which can change fast with the wavelength. The mean index rises by 0.0884 from 656 to 486 nm, for an Abbe number of 14.3, which doesn't count, since the crystal absorbs at or near those wavelengths.", "Sunlight (AM1.5G) offers 23.1 mA/cm² above the band gap of 1.68 eV, of which a film 500 nm thick on a mirror, with no reflection at its front, absorbs 5.8. With only the radiative loss of a perfect absorber with that gap, a film's efficiency would be 7.2%. That is as uncertain as the absorption near the edge.", "The shift exceeds the gap that it corrects, so the strength of the absorption near the edge is uncertain. Where that absorption is strong, the index is uncertain too, even at long wavelengths. In a magnet one shift for all transitions is crude, and those within an ion's own shell, which colour many such crystals, are missing. With Pa, spin–orbit coupling could lower the edge by anything from almost nothing to about 1.2 eV, and no value from this spectrum is corrected for that. If p, d or f levels of Pa form a band edge, spin–orbit coupling mixes them, which can brighten a weak or forbidden transition, though not one that parity forbids, and can shrink the spread between polarisations. r²SCAN misplaces the f levels of Pa, so the transitions from or to them are unreliable.", "A weaker band lies below the main absorption, and the onset at 1 per μm may be either's.", "HSE06 can hold up moments and open a false gap in a compound of a 4d or 5d metal that is really a metal, as many ruthenates and molybdates are.", "The remaining notes are on the crystal's structure and ground state.", "The magnetic order is undecided, since the lowest states are too close to rank with confidence.", "The gap depends on the order: in r²SCAN and on the same k-points, another state, with opposed spins and no net moment, has a gap that is 0.29 eV wider.", "Without a U, the gap in r²SCAN of a compound with moments on an open d shell can be several times too narrow."]}, "run_times": {"this_property": ["HSE06 single point with band energies (12 atoms, 45 k-points, bands at 6 k-points, spin-polarised): 2.9 min on 16 vCPUs (AMD EPYC).", "r²SCAN single point with independent-particle optics, 2 runs (12 atoms, 256 k-points, spin-polarised): 16 s (1 k-point for the optics, 49 empty bands) and 3.0 min (71 empty bands, k·p interpolation between the k-points) on 16 vCPUs.", "Together these used 99 vCPU-minutes."]}}